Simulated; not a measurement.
{"formula": "CsGaH4", "space_group": "P4_2/nmc", "property": "electric field gradients and quadrupole couplings", "method": {"name": "r²SCAN", "program": "dft", "known_error": "In our tests on 74 crystals, 83 quadrupole couplings of various elements lay typically 10% from the measured ones, and within 25% four times in five, though small ones can be far off."}, "notes": ["The gradients are for atoms at rest. Vzz is the tensor's principal value of largest size. A coupling is the size of eQVzz/h, for the isotope's tabulated quadrupole moment Q (Stone, IAEA, INDC(NDS)-0833, 2021).", "Our tests had no ²H.", "The remaining notes are on the crystal's structure and ground state.", "The gap in r²SCAN is typically 20 to 30% too narrow, by our tests."], "values": {"sites": {"Cs": {"Vzz_1e21_V_per_m2": -0.67, "asymmetry": 0.0, "isotope": "133Cs", "quadrupole_coupling_size_MHz": 0.055, "highest_NQR_line_MHz": 0.012}, "Ga": {"Vzz_1e21_V_per_m2": -0.062, "asymmetry": 0.0, "Vzz_axis": "along c", "isotope": "69Ga", "quadrupole_coupling_size_MHz": 0.255, "highest_NQR_line_MHz": 0.127}, "H": {"Vzz_1e21_V_per_m2": 0.97, "asymmetry": 0.0, "isotope": "2H", "quadrupole_coupling_size_MHz": 0.067, "highest_NQR_line_MHz": 0.05}}}, "structure": {"origin_choice": 2, "cell": {"a": 5.567, "c": 7.794}, "sites": [["Cs", "2a", 0.75, 0.25, 0.75], ["Ga", "2b", 0.75, 0.25, 0.25], ["H", "8g", 0.25, 0.5173, 0.6324]], "relaxed_in": "r²SCAN", "starting_structure": "a calculated one from the Materials Project"}, "ground_state": {"method": "r²SCAN", "program": "dft", "energy_above_hull_meV_per_atom": 0, "magnetic_order": "none"}, "notes_on_the_results": {"notes": ["By Löwdin's projections, Ga's p orbital along the axis of Vzz holds 0.70 electrons, and the two across it 0.70 each on average. These counts move charge from anions to cations, so they compare only between sites with like neighbours, and to about 0.03 electron. In our tests an imbalance of under 0.2 electron followed the gradient poorly."]}, "run_times": {"this_property": ["r²SCAN single point with electric field gradients (12 atoms, 150 k-points): 9 s on 4 vCPUs (Intel Xeon).", "r²SCAN single point (12 atoms, 150 k-points): 11 s on 4 vCPUs (Intel Xeon).", "Together these used 80 vCPU-seconds."]}}